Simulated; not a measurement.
{"formula": "Cd(H2PO4)2·2H2O", "space_group": "P2_1/c", "property": "electronic permittivity and Born charges", "method": {"name": "HSE06 perturbation theory, with the ions held, on the structure from r²SCAN+rVV10", "program": "dft", "known_error": "In our tests of HSE06 on 19 crystals without moments, the electronic permittivity was typically 2% from the measured one, and at worst 35% too low, but no tested crystal was molecular or hydrogen-bonded."}, "notes": ["The indices and the reflectance, at normal incidence, hold well below the gap and above the vibrations, and the polarisability is by Clausius and Mossotti's relation. A single permittivity is a mean over directions, and the single index and the reflectance follow from the mean electronic permittivity. The principal indices are listed lowest first, and the birefringence is their spread.", "Tensors have x along a and y in the plane of a and b, and a Born tensor is that of the atom at its site's listed position, with a row for each direction of the field. An element's sites are numbered in the structure's order.", "The structure's stability wasn't tested in HSE06.", "The remaining notes are on the crystal's structure and ground state.", "The gap in r²SCAN+rVV10 is typically 20 to 30% too narrow, by our tests."], "values": {"electronic_permittivity": 2.41, "refractive_index": 1.55, "principal_refractive_indices": [1.51, 1.563, 1.583], "birefringence": 0.073, "reflectance_below_the_gap": 0.047, "electronic_polarisability_Å3_per_formula_unit": 15.1, "electronic_permittivity_tensor": [[2.35, 0, -0.1], [0, 2.44, 0], [-0.1, 0, 2.44]], "born_charges_e": [{"site": "Cd", "mean": 2.46, "tensor": [[2.31, -0.02, 0.03], [-0.08, 2.72, 0.09], [-0.1, -0.12, 2.35]]}, {"site": "H1", "mean": 0.84, "tensor": [[0.59, 0.37, -0.5], [0.23, 0.67, -0.47], [-0.4, -0.68, 1.26]]}, {"site": "H2", "mean": 0.71, "tensor": [[1.13, -0.49, -0.29], [-0.56, 0.6, 0.19], [-0.22, 0.15, 0.39]]}, {"site": "H3", "mean": 0.66, "tensor": [[0.48, -0.38, 0.15], [-0.25, 1.03, -0.29], [0.11, -0.31, 0.46]]}, {"site": "H4", "mean": 0.76, "tensor": [[0.44, 0.13, -0.2], [0.22, 0.6, -0.5], [-0.38, -0.44, 1.25]]}, {"site": "P", "mean": 3.37, "tensor": [[3.1, -0.16, -0.33], [-0.1, 3.4, 0.19], [-0.09, 0.07, 3.6]]}, {"site": "O1", "mean": -1.69, "tensor": [[-1.11, -0.1, 0.62], [-0.14, -1.52, 0.29], [0.47, 0.19, -2.44]]}, {"site": "O2", "mean": -1.65, "tensor": [[-1.5, 0.07, 0.24], [0.16, -2.32, 0.28], [0.23, 0.29, -1.15]]}, {"site": "O3", "mean": -1.53, "tensor": [[-1.9, 0.19, 0.44], [0.17, -1.29, 0.34], [0.46, 0.38, -1.41]]}, {"site": "O4", "mean": -1.38, "tensor": [[-1.1, 0.21, -0.15], [0.19, -1.25, 0.57], [-0.17, 0.56, -1.78]]}, {"site": "O5", "mean": -1.32, "tensor": [[-1.3, -0.06, 0], [-0.15, -1.29, -0.01], [0.06, -0.02, -1.36]]}]}, "structure": {"cell": {"a": 5.278, "b": 10.446, "c": 8.82, "beta": 125.3}, "sites": [["Cd", "2a", 0, 0, 0], ["H", "4e", 0.1315, 0.2272, 0.5193], ["H", "4e", 0.3702, 0.5792, 0.31], ["H", "4e", 0.3799, 0.0449, 0.7125], ["H", "4e", 0.4272, 0.6058, 0.0808], ["P", "4e", 0.0847, 0.7175, 0.8304], ["O", "4e", 0.043, 0.1765, 0.866], ["O", "4e", 0.1491, 0.6403, 0.3646], ["O", "4e", 0.1587, 0.1784, 0.6278], ["O", "4e", 0.3852, 0.6363, 0.9609], ["O", "4e", 0.5141, 0.0378, 0.2351]], "relaxed_in": "r²SCAN+rVV10", "starting_structure": "a calculated one from the Materials Project"}, "ground_state": {"method": "r²SCAN+rVV10", "program": "dft", "energy_above_hull_meV_per_atom": 0, "magnetic_order": "none"}, "notes_on_the_results": {"notes": ["Light that passes straight through the layers has indices of 1.563 and 1.583, which differ by 0.020."]}, "run_times": {"this_property": ["HSE06 single point (42 atoms, 8 k-points): 23 s on 16 vCPUs (Intel Xeon).", "HSE06 DFPT permittivity and Born charges with their ground state (42 atoms, 8 k-points, further k-points of its own for the field's response): 2.1 min on 16 vCPUs (Intel Xeon).", "Together these used 40 vCPU-minutes."]}}